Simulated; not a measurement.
{"formula": "BAs", "space_group": "F-43m", "property": "a dopant's or impurity's charge states, levels and formation energy", "of": {"defect": "interstitial Co"}, "series": ["Guests between the atoms in BAs (F-43m)", "Co between the atoms in different crystals"], "results": {"r²SCAN": {"method": {"name": "r²SCAN supercell at one k-point, searched from several starting structures in PBEsol, corrected for its size, and set against HSE06's band edges, with the energies of the states that are stable or nearly so from a larger supercell of 128 atoms at four k-points", "program": "VASP 6.6.1 for the supercells and the alignment of the band edges, and our DFT code for the host's permittivities, gap in HSE06 and competing phases, with our own scripts for the search, the relaxations and the size correction", "known_error": "As it's run here, against 10 measured levels of interstitials (all in Si or Ge), this method was 0.08 eV off on average, or 7% of the gap (18% at worst), where guessing mid-gap is 27% off. Any that it didn't find in the gap (2) count as at its edge. That passed our mark. The tests of the method as it's run here weren't blind: the calculation, and our rules for which values count, were refined after results on those cases had been seen, though nothing was fitted to them. Formation energies were checked only for 8 interstitial 3d metals in Si, and were 0.43 eV (16%) from measured ones on average, and mostly too low.", "formation_energies": "They are VASP's, all lowered by 0.04 eV, which is our DFT code's difference from it on single points at a charge of +1, each with its own elements. That is because VASP's PAW files here are lighter."}, "values": {"host_band_gap_in_HSE06_eV": 1.83, "stable_charges": [1, 0, -1], "transition_levels": [{"charges": "+1/0", "above_valence_band_eV": 0.97, "below_conduction_band_eV": 0.86}, {"charges": "0/-1", "above_valence_band_eV": 1.58, "below_conduction_band_eV": 0.25}], "formation_energy_with_fermi_level_at_valence_band_top_eV": {"+1": 3.45, "0": 4.42, "-1": 6.0}, "formation_energy_with_fermi_level_in_mid_gap_eV": 4.36, "growth_for_these_energies": {"favours_the_defect": "most", "chemical_potentials_from_elements_at_0_K_eV": {"Co": -1.16}, "in_equilibrium_with": ["the phases into which the crystal would decompose, in its place", "elemental As", "solid CoAs₃ from the Materials Project"]}, "unpaired_electrons": {"+1": 2, "0": 1, "-1": 0}, "capture_of_a_carrier": {"check_of_the_relaxation_energy": {"method": "r²SCAN in VASP, on its own structures, corrected for each cell's size", "in_the_first_supercell_at_one_k_point_eV": 0.07, "in_128_atoms_with_four_k_points_eV": 0.06}, "charge_before": 0, "captures": "hole", "zero_phonon_line_eV": 0.97, "relaxation_energy_eV": 0.07, "mean_phonon_energy_meV": null, "huang_rhys_factor": null, "classical_barrier_to_nonradiative_capture_eV": null, "emission_peak_if_radiative_eV": 0.91, "emission_width_at_300_K_eV": 0.14}}, "bader_charges": {"method": "Bader's partition of r²SCAN's density in our DFT code, on VASP's structures and spins, in units of e. They are usually much smaller than formal charges.", "by_the_cell's_charge": {"+1": {"guest": 0.45, "nearest_neighbours": [{"element": "B", "count": 4, "mean_charge": 0.09, "in_the_perfect_crystal": 0.21}, {"element": "As", "count": 6, "mean_charge": -0.25, "in_the_perfect_crystal": -0.21}]}, "0": {"guest": 0.24, "nearest_neighbours": [{"element": "B", "count": 4, "mean_charge": 0.09, "in_the_perfect_crystal": 0.21}, {"element": "As", "count": 6, "mean_charge": -0.23, "in_the_perfect_crystal": -0.21}]}, "−1": {"guest": 0.06, "nearest_neighbours": [{"element": "B", "count": 4, "mean_charge": 0.09, "in_the_perfect_crystal": 0.21}, {"element": "As", "count": 4, "mean_charge": -0.21, "in_the_perfect_crystal": -0.21}]}}}, "second_code": {"method": "Our DFT code repeated the stable states in r²SCAN as single points on VASP's structures and spins, with its own PAW files and its own energies of the elements. It then searched each for a lower electronic state, with the spin free and the atoms held. The structures, the band edges, any change in a larger supercell and any hydrogen-like estimate are taken from the first calculation, so those aren't checked.", "levels_above_valence_band": {"(+1/0)": {"VASP_eV": 0.97, "dft_eV": 1.0, "difference_as_percent_of_the_gap": 1.3}, "(0/−1)": {"VASP_eV": 1.58, "dft_eV": 1.62, "difference_as_percent_of_the_gap": 2.3}}, "formation_energy_from_the_elements_in_mid_gap": {"VASP_eV": 3.25, "dft_eV": 3.21, "difference_as_percent": -1.4}, "search_by_charge": {"+1": "It found no state more than 0.05 eV lower.", "0": "It found no state more than 0.05 eV lower.", "−1": "It found no state more than 0.05 eV lower."}}, "g0w0": {"method": "Our DFT code ran G₀W₀ from r²SCAN, without spin–orbit coupling, on the host's own cell, with a k-mesh of 5×5×5, and on the defect's closed shells, with the supercell's 54 sites and one k-point. A closed shell's quasiparticle gives the level with the atoms held, and our own code corrects that for the cell's size, taking its charge as a point. VASP's energy of the relaxation that follows is added where an electron leaves, and subtracted where one arrives. A level that takes several electrons at once is the mean of its steps. These levels weren't converged in the cell's size or checked against measurements, and a d or f level can depend strongly on the functional from which G₀W₀ starts.", "host's_gap_eV": 2.01, "levels": {"(0/−1)": {"r²SCAN's_level_as_percent_of_HSE06's_gap": 87, "G₀W₀'s_level_above_its_valence_band_eV": 1.74, "as_percent_of_its_gap": 87, "steps": [{"from_charge": -1, "to_charge": 0, "G₀W₀'s_level_with_the_atoms_held_eV": 1.7, "r²SCAN's_relaxation_energy_eV": 0.07, "change_in_a_larger_supercell_eV": -0.02}]}}}}, "HSE06": {"method": {"name": "HSE06 supercell at one k-point, with the atoms relaxed from where r²SCAN left them after a search in PBEsol, and corrected for its size, with r²SCAN's changes of energy in a larger supercell of 128 atoms at four k-points", "program": "Our DFT code, after the semilocal runs in VASP 6.6.1, with our own scripts for the search, the relaxations and the size correction", "known_error": "As it's run here, against 9 measured levels of interstitials (all in Si or Ge), this method was 0.13 eV off on average, or 12% of the gap (28% at worst), where guessing mid-gap is 26% off. Any that it didn't find in the gap (2) count as at its edge. That missed our pass mark, since it lacked over a fifth of the levels. It gave no value for 1 more. The tests of the method as it's run here weren't blind: the calculation, and our rules for which values count, were refined after results on those cases had been seen, though nothing was fitted to them."}, "values": {"host_band_gap_eV": 1.83, "stable_charges": [1, 0], "transition_levels": [{"charges": "+1/0", "above_valence_band_eV": 1.21, "below_conduction_band_eV": 0.62}], "capture_of_a_carrier": {"check_of_the_relaxation_energy": {"method": "r²SCAN in VASP, on its own structures, corrected for each cell's size", "in_the_first_supercell_at_one_k_point_eV": 0.07, "in_128_atoms_with_four_k_points_eV": 0.06}, "charge_before": 0, "captures": "hole", "zero_phonon_line_eV": 1.21, "relaxation_energy_eV": 0.08, "mean_phonon_energy_meV": null, "huang_rhys_factor": null, "classical_barrier_to_nonradiative_capture_eV": null, "emission_peak_if_radiative_eV": 1.13, "emission_width_at_300_K_eV": 0.15}}}, "DD-RSH-CAM": {"method": {"name": "DD-RSH-CAM supercell at one k-point, with the atoms relaxed from where r²SCAN left them after a search in PBEsol, and corrected for its size, with r²SCAN's changes of energy in a larger supercell of 128 atoms at four k-points", "program": "Our DFT code, after the semilocal runs in VASP 6.6.1, with our own scripts for the search, the relaxations and the size correction", "known_error": "As it's run here, against 9 measured levels of interstitials (all in Si or Ge), this method was 0.23 eV off on average, or 20% of the gap (54% at worst), and mostly too high, where guessing mid-gap is 26% off. Any that it didn't find in the gap (2) count as at its edge. That missed our pass mark, since it lacked over a fifth of the levels. It gave no value for 1 more. The tests of the method as it's run here weren't blind: the calculation, and our rules for which values count, were refined after results on those cases had been seen, though nothing was fitted to them."}, "values": {"host_band_gap_eV": 1.79, "stable_charges": [1, 0], "further_charges_may_be_stable": true, "transition_levels": [{"charges": "+1/0", "above_valence_band_eV": null, "below_conduction_band_eV": null}]}}}, "agreement": "The functionals r²SCAN, HSE06 and DD-RSH-CAM agree that this defect can turn positive (a donor level), but not on whether it can also turn negative (an acceptor level): in r²SCAN it is stable at a charge of +1, 0 and −1; in HSE06 and DD-RSH-CAM at +1 and 0. A level counts here however deep it is, and needn't dope the crystal. Further charges may be stable in DD-RSH-CAM. The one level that can be compared is (+1/0): r²SCAN and HSE06 put it 53% and 66% of the way up their gaps, and differ by 13% of the gap. Levels that aren't settled in DD-RSH-CAM are left out of this comparison, and may differ more. These results aren't independent: the hybrids start from r²SCAN's structures and spins, or from each other's, and try no other charge, and r²SCAN takes HSE06's band edges.", "formation_energy_from_the_elements_in_mid_gap": {"about": "The guest comes from its element at 0 K, and any atom that it replaces returns to its own, so no compound limits their chemical potentials. The Fermi level is in the middle of HSE06's gap, and each method has its own lowest charge there. The elements have r²SCAN's structures and magnetic orders in each method, but for weak moments and moves worth under 0.05 eV, and any change that r²SCAN found in a larger supercell is added in each. Unless it's noted otherwise, the r²SCAN and rev-vdW-DF2 values are VASP's, shifted by our DFT code's difference from it on single points in r²SCAN. The HSE06 value comes from the same code and supercells as its levels, with no dispersion forces. The rev-vdW-DF2 value comes from single points in VASP on r²SCAN's structures and spins, at each charge within 0.5 eV of the lowest in r²SCAN. HSE06's and rev-vdW-DF2's formation energies haven't been checked against measurements. The charge in mid-gap is +1 in r²SCAN, +1 in HSE06, 0 in rev-vdW-DF2. HSE06's value rests on elemental Co, and a hybrid is poorly suited to a magnetic metal.", "r²SCAN": {"program": "VASP, shifted towards our DFT code", "charge": 1, "energy_eV": 3.21}, "HSE06": {"program": "our DFT code", "charge": 1, "energy_eV": 2.7, "by_charge_with_fermi_level_at_valence_band_top_eV": {"+1": 1.79, "0": 2.99}}, "rev-vdW-DF2": {"program": "VASP, shifted towards our DFT code", "charge": 0, "energy_eV": 3.15}, "agreement": {"on_the_sign": "they agree", "spread_eV": 0.51, "spread_as_percent_of_the_mean_size": 17}}, "explaining_quantities": {"about": "These are for the first supercell, and the charges that came out stable, except those whose energy is only an estimate. Each functional relaxes from the last one's structure, and stops once it's predicted to gain under 8 meV more (16 in r²SCAN, after its first step), so distances may be a few hundredths of an Å off its own minimum, or still the last one's. One k-point can split bonds that should be equal, by as much as 6% for a soft centre in a narrow gap, and so a splitting of that size doesn't show a real distortion. A guest's move off its site may be false too. Orbitals are Kohn–Sham ones at the supercell's one k-point, which misses the band edges, and count from that functional's own valence-band top with no correction for the cell's charge, so they aren't transition levels. The nearest atoms needn't all be bonded.", "host_band_edges_on_r²SCAN's_structure_with_the_mean_potentials_aligned": {"r²SCAN": {"valence_band_top_eV": 0.0, "conduction_band_bottom_eV": 1.37}, "HSE06": {"valence_band_top_eV": -0.3, "conduction_band_bottom_eV": 1.52}}, "host_static_permittivity_in_r²SCAN_principal_values": [9.4, 9.4, 9.4], "r²SCAN": {"moments_and_shares": "within VASP's atomic spheres", "by_charge": {"+1": {"no_atom_moved_in_this_functional": true, "nearest_atoms_Å": {"B": [2.11, 2.11, 2.12, 2.13], "As": [2.46, 2.46, 2.46, 2.47, 2.48, 2.48]}, "largest_move_of_a_host_atom_Å": 0.08, "the_cell's_moment_μB": 2, "moment_on_the_guest_μB": 1.59, "highest_filled_orbital": {"eV": -0.28, "percent_on_the_guest": 7}, "lowest_empty_orbital": {"eV": 0.91, "percent_on_the_guest": 73}}, "0": {"no_atom_moved_in_this_functional": true, "nearest_atoms_Å": {"B": [2.09, 2.09, 2.13, 2.14], "As": [2.44, 2.44, 2.44, 2.45, 2.46, 2.48]}, "largest_move_of_a_host_atom_Å": 0.07, "the_cell's_moment_μB": 1, "moment_on_the_guest_μB": 0.92, "highest_filled_orbital": {"eV": 0.75, "percent_on_the_guest": 73}, "lowest_empty_orbital": {"eV": 1.33, "percent_on_the_guest": 71}}, "-1": {"no_atom_moved_in_this_functional": true, "nearest_atoms_Å": {"B": [2.03, 2.08, 2.17, 2.2], "As": [2.31, 2.39, 2.42, 2.44, 2.49]}, "largest_move_of_a_host_atom_Å": 0.08, "the_cell's_moment_μB": 0, "highest_filled_orbital": {"eV": 0.86, "percent_on_the_guest": 70}, "lowest_empty_orbital": {"eV": 1.99, "percent_on_the_guest": 8}}}}, "HSE06": {"moments_and_shares": "Hirshfeld's and Voronoi's, in our DFT code", "by_charge": {"+1": {"nearest_atoms_Å": {"B": [2.12, 2.12, 2.12, 2.14], "As": [2.46, 2.47, 2.47, 2.48, 2.49, 2.49]}, "largest_move_of_a_host_atom_Å": 0.09, "the_cell's_moment_μB": 2, "moment_on_the_guest_μB": 1.69, "highest_filled_orbital": {"eV": -0.38, "percent_on_the_guest": 7}, "lowest_empty_orbital": {"eV": 2.15, "percent_on_the_guest": 33}}, "0": {"nearest_atoms_Å": {"B": [2.09, 2.09, 2.13, 2.14], "As": [2.42, 2.45, 2.46, 2.46, 2.46, 2.49]}, "largest_move_of_a_host_atom_Å": 0.07, "the_cell's_moment_μB": 1, "moment_on_the_guest_μB": 0.98, "highest_filled_orbital": {"eV": 0.38, "percent_on_the_guest": 54}, "lowest_empty_orbital": {"eV": 2.41, "percent_on_the_guest": 5}}}}, "DD-RSH-CAM": {"moments_and_shares": "Hirshfeld's and Voronoi's, in our DFT code", "by_charge": {"+1": {"is_settled": false, "nearest_atoms_Å": {"B": [2.12, 2.12, 2.12, 2.14], "As": [2.47, 2.48, 2.48, 2.49, 2.49, 2.5]}, "largest_move_of_a_host_atom_Å": 0.1, "the_cell's_moment_μB": 2, "moment_on_the_guest_μB": 1.88, "highest_filled_orbital": {"eV": -0.38, "percent_on_the_guest": 5}, "lowest_empty_orbital": {"eV": 2.29, "percent_on_the_guest": 2}}}}}, "structure": {"host": {"relaxed_in": "r²SCAN", "relaxed_by": "our DFT code", "cell": {"a": 4.784}, "sites": [["B", "4a", 0, 0, 0], ["As", "4c", 0.25, 0.25, 0.25]], "starting_structure": "a measured one from the Crystallography Open Database"}, "defect_in_r²SCAN": {"supercell_vectors_Å": [[-7.177, 0.0, 7.177], [0.0, 7.177, 7.177], [-7.177, 7.177, 0.0]], "the_16_nearest_atoms_from_the_guest_by_charge_Å": {"+1": [["B", 1.21, 1.21, 1.23], ["B", -1.23, 1.21, -1.21], ["B", 1.22, -1.24, -1.21], ["B", -1.23, -1.23, 1.23], ["As", -0.01, 2.46, 0.0], ["As", -0.01, -0.01, -2.46], ["As", 2.46, -0.02, 0.0], ["As", -2.47, 0.0, 0.01], ["As", 0.0, -2.48, 0.01], ["As", -0.01, -0.02, 2.48], ["B", 1.2, 3.59, -1.2], ["B", 3.59, 1.2, -1.2], ["B", 1.21, 1.2, -3.59], ["B", -1.22, -1.22, -3.59], ["B", -1.22, 3.59, 1.22], ["B", -3.6, -1.22, -1.2]], "0": [["B", -1.21, 1.21, -1.2], ["B", 1.2, -1.23, -1.2], ["B", 1.21, 1.21, 1.27], ["B", -1.21, -1.23, 1.27], ["As", 0.0, -0.01, -2.44], ["As", 2.44, -0.01, 0.02], ["As", 0.0, 2.44, 0.02], ["As", -2.45, -0.01, 0.02], ["As", 0.0, -2.46, 0.02], ["As", -0.01, -0.01, 2.48], ["B", 1.2, 1.2, -3.58], ["B", 3.59, 1.2, -1.18], ["B", 1.2, 3.59, -1.18], ["B", -1.21, -1.21, -3.58], ["B", -3.59, -1.22, -1.18], ["B", -1.21, -3.61, -1.18]], "-1": [["B", 1.24, -1.2, -1.08], ["B", -1.24, 1.29, -1.06], ["B", -1.22, -1.15, 1.39], ["B", 1.17, 1.26, 1.38], ["As", -0.01, 0.05, -2.31], ["As", 0.0, -2.38, 0.13], ["As", 2.42, 0.04, 0.12], ["As", -2.44, 0.06, 0.13], ["As", -0.02, 2.48, 0.13], ["As", -0.02, 0.06, 2.57], ["B", -1.21, -1.14, -3.45], ["B", 1.19, 1.25, -3.45], ["B", -1.21, -3.54, -1.05], ["B", -3.6, -1.14, -1.05], ["B", 3.58, 1.25, -1.05], ["B", 1.19, -3.54, 1.35]]}}}, "notes": {"on all the methods": ["Charges from +3 to −1 were calculated, in a supercell of 54 atoms whose images lie 10.1 Å apart. There, at one mean-value k-point, away from Γ, VASP relaxed 46 defect structures with PBEsol, and then, with r²SCAN, the best at each charge that the defect held. A relaxation stops, often at its first step in the second functional, once it is predicted to gain under 4 meV more in the first or 8 meV in the second (16 after its first step), and that gain is counted. One that runs out of steps may have up to 50 meV left. The size correction (after Kumagai and Oba) uses a static permittivity of 9.4. Of the structures in PBEsol, 20 began from random places, at charges of +1, 0 and −1. Where PBEsol left other forms near the best there, the lowest few were relaxed in r²SCAN too. That stage found no clearly lower state that is counted. Since the first supercell's size can decide between close structures, one more of them, at a charge of −1, was relaxed in r²SCAN in a larger one too. No clearly lower state came of that.", "Only its likeliest places and some random ones were calculated, so a lower one may have been missed.", "A guest that takes a host atom's site, and leaves that atom between the others, can count as this defect too, but the search often misses such forms. The values aren't compared with those of the two as separate defects, which may cost less.", "Only the nearest neighbours are listed, so longer bonds may be left out.", "Every value leaves out spin–orbit coupling, which in r²SCAN narrows the host's gap by 0.07 eV (5%).", "The host was relaxed with its symmetry kept. On a coarser k-mesh that both codes took, VASP's gap with the supercell's PAW files differs from our DFT code's in HSE06 by +0.004 eV (+0.2%), and in DD-RSH-CAM by +0.047 eV (+2.6%). The conduction-band bottom is set by our DFT code's gap, so depths below it from VASP's cells would change by as much against VASP's own.", "DD-RSH-CAM's share of exact exchange comes from the electronic permittivity in r²SCAN, and wasn't made self-consistent. Fitted to the screening in the random-phase approximation on r²SCAN's bands, its inverse range is 1.37 Å⁻¹.", "The search can still miss a lower structure. In 91 settled defects of a random sample, twelve further random starting structures at each charge that they held lowered the least energy at some Fermi level by over 0.1 eV in 11, in r²SCAN's first supercell. The median of those falls was 0.4 eV (17% of the gap), and the largest 1.9 eV. Counting unstable charges too, 27 of 424 states fell by over 0.1 eV. This record's values include no such further random structures.", "To scale any error here, 0.1 eV is 5.5% of this crystal's gap in HSE06. The tests and other runs of ours that the methods' notes cite mostly used earlier builds of the programs."], "on r²SCAN": ["Aligned by the mean electrostatic potential, HSE06's valence-band top lies 0.30 eV below r²SCAN's, and its conduction-band bottom 0.15 eV above r²SCAN's, whose gap is 1.37 eV with the supercell's settings. Unless it is said below, a deep level stays put while those edges move, so its depth changes by that edge's shift.", "With r²SCAN, VASP also relaxed the states that are stable or nearly so in a larger supercell, of 128 atoms whose images lie 13.5 Å apart, and corrected them likewise. That changed their energies by −0.04 eV at +1, −0.02 eV at 0 and −0.04 eV at −1. In that cell they and the perfect crystal were last relaxed with four k-points in place of one, which by itself changed their energies by up to 0.01 eV. The results include those changes, while the structures and the relaxation that follows a capture are the first cell's. Any other charge takes the change of the nearest one that was repeated. Counting from the valence-band top, the first cell alone gave (+1/0) at 0.95 eV; (0/−1) at 1.61 eV.", "At a charge of +1, with two unpaired electrons and 83% of the atoms' spin on one Co, it has 4 B at 2.11 to 2.13 Å and 6 As at 2.47 Å. At a charge of 0, with one unpaired electron and 85% of the atoms' spin on one Co, it has 4 B at 2.09 to 2.14 Å and 6 As at 2.44 to 2.48 Å. At a charge of −1, it has 4 B at 2.03 to 2.20 Å and 4 As at 2.31 to 2.44 Å.", "These energies put the crystal 23 meV per atom above its competing phases of other formulas, which is within the functional's error, so it is taken as level with them, which narrows the chemical potentials' range or fixes them. From its element at 0 K, whatever else that would form, it costs 1.16 eV less.", "At a charge of 0 the defect can capture a hole from the valence-band top, which frees 0.97 eV. The atoms then move, by 0.5 amu^½ Å in mass-weighted distance, and give 0.07 eV to phonons, so the emission peaks at 0.91 eV. They relax too little within the cell for the phonons' energy to be told from noise, but by a classical estimate the band is 0.14 eV wide at half its height at 300 K. As it came, that energy is 49 meV, for a Huang–Rhys factor of 1.3, which is only for information. The two states' parabolas cross 3.1 eV up, which is the classical barrier to capture without light. Any error in HSE06's gap passes into these energies. This isn't the light of a transition within Co's own d or f shells, which wasn't calculated. With so little relaxation the barrier can't be told from noise either. In our tests of an earlier version of this method in GaN, emission peaks were 0.15 to 0.9 eV too low, or 4 to 26% of its gap.", "Where Co has a partly filled d or f shell, its levels are less sure, since r²SCAN misplaces such a shell.", "No formation energy is given at a charge of +3, where the spin that lay lowest in PBEsol had some of its charge in a band, so that the one that was kept may be an excited state.", "The chemical potentials rest on energies at 0 K in r²SCAN, by our DFT code, of the elements, the host and any competing phases, each relaxed within its symmetry and searched for lower magnetic states in small cells. Those phases were picked from lists of known and predicted crystals by earlier calculations and learned potentials' estimates, so one may have been missed. Unmeasured cells that seem to be only the host with a little of the guest weren't counted."], "on HSE06": ["Our DFT code then relaxed the perfect cell and five of the defect's structures in HSE06, on the same lattice. The perfect cell's atoms hardly moved. The valence-band top is the perfect cell's highest level, moved by HSE06's step from its k-point to the true top, and the gap of 1.8 eV is HSE06's by our DFT code.", "At each structure's end our DFT code searched for a lower electronic state, with the net spin free. The atoms were held in that search, so it can miss a state that is lower only once they have moved. At a charge of +3 it found a state 1.14 eV lower, with a net moment of 2.0 μB, which isn't counted, since a carrier is in a band or a wide orbital there, which gains too much by exchange with itself in so small a cell.", "With r²SCAN, VASP also relaxed the states that are stable or nearly so in a larger supercell, of 128 atoms whose images lie 13.5 Å apart, and corrected them likewise. That changed their energies by −0.04 eV at +1, −0.02 eV at 0 and −0.04 eV at −1. In that cell they and the perfect crystal were last relaxed with four k-points in place of one, which by itself changed their energies by up to 0.01 eV. HSE06 wasn't run in that cell, and its energies at those charges are given the same changes. Any other charge takes the change of the nearest one that was repeated.", "As the Fermi level rises through the gap, the defect's charge goes from +1 to 0. (+1/0) lies 1.21 eV above the valence-band top and 0.62 eV below the conduction-band bottom. No negative state was found to be stable in the gap (though the crossing (0/−1) lies only 0.20 eV inside the conduction band).", "Counting from the valence-band top, the study from r²SCAN's energies, in the same gap, has (+1/0) at 0.97 eV; (0/−1) at 1.58 eV.", "At a charge of +1, with two unpaired electrons and 84% of the atoms' spin on one Co, it has 4 B at 2.12 Å and 6 As at 2.46 to 2.49 Å. At a charge of 0, with one unpaired electron and 88% of the atoms' spin on one Co, it has 4 B at 2.09 to 2.14 Å and 6 As at 2.42 to 2.49 Å.", "The defect's own relaxation in HSE06 gained 0.03 eV at +3, 0.01 eV at +1, 0.01 eV at 0 and 0.01 eV at −1.", "At a charge of 0 the defect can capture a hole from the valence-band top, which frees 1.21 eV. The atoms then move, by 0.6 amu^½ Å in mass-weighted distance, and give 0.08 eV to phonons, so the emission peaks at 1.13 eV. They relax too little within the cell for the phonons' energy to be told from noise, but by a classical estimate the band is 0.15 eV wide at half its height at 300 K. As it came, that energy is 55 meV, for a Huang–Rhys factor of 1.4, which is only for information. The two states' parabolas cross 4.2 eV up, which is the classical barrier to capture without light. Any error in HSE06's gap passes into these energies. This isn't the light of a transition within Co's own d or f shells, which wasn't calculated. With so little relaxation the barrier can't be told from noise either. This hybrid's light, as it's calculated here, wasn't checked against measurement.", "Where Co has a partly filled d or f shell, its levels are less sure, since its starting structures and spins come from semilocal functionals, and a hybrid too can misplace such a shell."], "on DD-RSH-CAM": ["Our DFT code then relaxed the perfect cell and five of the defect's structures in DD-RSH-CAM, on the same lattice. The perfect cell's atoms hardly moved. The valence-band top is the perfect cell's highest level, moved by DD-RSH-CAM's step from its k-point to the true top, and the gap of 1.8 eV is DD-RSH-CAM's by our DFT code. DD-RSH-CAM's share of exact exchange falls from 100% at short range to 11% at long range, which is the inverse of the crystal's electronic permittivity, and is half way between at 0.3 Å.", "At each structure's end our DFT code searched for a lower electronic state, with the net spin free. The atoms were held in that search, so it can miss a state that is lower only once they have moved. At a charge of 0 it found a state 0.12 eV lower, with a net moment of 1.0 μB, which isn't counted, since a carrier is in a band or a wide orbital there, which gains too much by exchange with itself in so small a cell. At a charge of −1 it found a state 0.44 eV lower, with a net moment of 2.0 μB, which isn't counted, since a carrier is in a band or a wide orbital there, which gains too much by exchange with itself in so small a cell.", "With r²SCAN, VASP also relaxed the states that are stable or nearly so in a larger supercell, of 128 atoms whose images lie 13.5 Å apart, and corrected them likewise. That changed their energies by −0.04 eV at +1, −0.02 eV at 0 and −0.04 eV at −1. In that cell they and the perfect crystal were last relaxed with four k-points in place of one, which by itself changed their energies by up to 0.01 eV. DD-RSH-CAM wasn't run in that cell, and its energies at those charges are given the same changes. Any other charge takes the change of the nearest one that was repeated.", "As the Fermi level rises through the gap, the defect's charge goes from +1 to 0. (+1/0) isn't settled: at a charge of 0, a further electron may well be held like the one before it, but this method can't show by how much. It isn't known whether the defect can turn negative.", "Counting from the valence-band top, the study from r²SCAN's energies, in HSE06's gap of 1.8 eV, has (+1/0) at 0.97 eV; (0/−1) at 1.58 eV. That puts (+1/0) 0.86 eV and (0/−1) 0.24 eV below HSE06's conduction-band bottom.", "At a charge of +1, with two unpaired electrons and 92% of the atoms' spin on one Co, it has 4 B at 2.13 Å and 6 As at 2.47 to 2.50 Å.", "In DD-RSH-CAM some of the charge is in a band at a charge of +3, so that state is left out.", "The defect's own relaxation in DD-RSH-CAM gained 0.03 eV at +1, 0.02 eV at 0 and 0.03 eV at −1.", "Where Co has a partly filled d or f shell, its levels are less sure, since its starting structures and spins come from semilocal functionals, and a hybrid too can misplace such a shell.", "These further numbers aren't settled. By DD-RSH-CAM's own states, at +3, +1, 0 and −1, (+1/0) lies 0.29 eV inside the conduction band."]}, "run_times": ["HSE06 single point, with a search for lower states, in our DFT code, 2 runs (54 to 55 atoms): 194 s each on 8 vCPUs (AMD EPYC, Intel Xeon).", "HSE06 relaxation, with a search for lower states, in our DFT code, 6 runs (54 to 55 atoms): 96 to 1,075 s each on 8 vCPUs (Intel Xeon).", "HSE06 band edges of the host in our DFT code (2 atoms): 6 s on 16 vCPUs (AMD EPYC).", "DD-RSH-CAM single point, with a search for lower states, in our DFT code (54 atoms): 594 s on 8 vCPUs (Intel Xeon).", "DD-RSH-CAM relaxation, with a search for lower states, in our DFT code, 6 runs (54 to 55 atoms): 100 to 4,308 s each on 8 vCPUs (Intel Xeon).", "DD-RSH-CAM band edges of the host in our DFT code (2 atoms): 10 s on 16 vCPUs (AMD EPYC).", "HSE06 single point of a reference in our DFT code (2 atoms): 239 s on 8 vCPUs (AMD EPYC).", "r²SCAN single point, with a search for lower states, in our DFT code, 4 runs (54 to 55 atoms): 29 to 539 s each on 8 vCPUs (AMD EPYC, Intel Xeon).", "r²SCAN single point of a reference in our DFT code (2 atoms): 28 s on 8 vCPUs (AMD EPYC).", "G₀W₀ of the host in our DFT code (2 atoms): 19 s on 16 vCPUs (Intel Xeon).", "G₀W₀ of a doped supercell in our DFT code (55 atoms): 28 s on 16 vCPUs (AMD EPYC)."]}